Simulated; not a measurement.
{"formula": "HgSb4S8", "space_group": "C2/c", "property": "a calculation that gave no result", "of": "the gap in a hybrid made for molecules, with unscreened exchange at long range", "method": {"name": "a long-range corrected hybrid, starting from the crystal as relaxed in r²SCAN+rVV10", "program": "The DFT code and perhaps", "settings": {"hybrid": "LC-wPBE"}, "in_general": "CAM-B3LYP (Yanai et al., 2004) and LC-ωPBE (Vydrov and Scuseria, 2006) lack a crystal's screening. Spin–orbit coupling and zero-point motion are left out. Allowing for those, in our tests CAM-B3LYP's gaps were 1 to 3 eV too wide in semiconductors and main-group oxides, and LC-ωPBE's 4 to 5, reaching 5 and 7 with partly filled d shells. CAM-B3LYP was within about 1 eV in alkali halides and alkaline-earth fluorides. The DFT code gives the levels and the moments. Our own scripts find the band edges, taking levels between the k-mesh's points from a like hybrid of shorter range."}, "notes": ["Its times may leave out other runs that it had begun."], "structure": {"cell": {"a": 21.714, "b": 3.926, "c": 30.305, "beta": 104.1}, "sites": [["Hg", "4a", 0, 0, 0], ["Hg", "4e", 0, 0.5022, 0.25], ["Sb", "8f", 0.0745, 0.0202, 0.8693], ["Sb", "8f", 0.0746, 0.4828, 0.1193], ["Sb", "8f", 0.2142, 0.4727, 0.0423], ["Sb", "8f", 0.2142, 0.0449, 0.7921], ["S", "8f", 0.0387, 0.0023, 0.672], ["S", "8f", 0.0387, 0.4982, 0.4221], ["S", "8f", 0.0924, -0.0022, 0.5596], ["S", "8f", 0.0923, 0.4999, 0.3096], ["S", "8f", 0.1822, 0.4846, 0.2286], ["S", "8f", 0.1823, 0.0059, 0.9787], ["S", "8f", 0.2225, 0.0103, 0.6486], ["S", "8f", 0.2224, 0.4933, 0.8986]], "relaxed_in": "r²SCAN+rVV10", "starting_structure": "a measured one from the Crystallography Open Database"}, "notes_on_the_results": {"notes": ["The run of LC-ωPBE didn't finish."]}, "run_times": {"this_calculation": ["LC-ωPBE single point (52 atoms, 12 k-points): 11 min on 32 vCPUs (AMD EPYC).", "The DFT code, double-range-separated hybrid single point with band energies, unfinished (52 atoms, 12 k-points, bands at 3 k-points): 10 h on 32 vCPUs (AMD EPYC).", "Together these used 326 vCPU-hours."]}}